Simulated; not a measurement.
{"what": "The passage of one Ar atom from the gas through monolayer h-BN with a four-atom hole (one N and its three neighbours) whose 6 rim atoms are replaced by O.", "series": ["Gases through monolayer h-BN with a four-atom hole (one N and its three neighbours) whose 6 rim atoms are replaced by O (the gas changes)", "Ar through openings in monolayer h-BN (the opening changes)"], "method": "Plane-wave PAW DFT in VASP 6.6.1, with Gaussian smearing of 0.01 eV, and a correction of the energy for the cell's dipole. Structures, and every value that names no other method, are from r²SCAN+rVV10 on Γ alone, at its own lattice constant. Structures, paths and vibrations are on quicker settings (450 eV, coarser grids and softer datasets), and the values under energies are single points at 500 eV. At each minimum and top the next lower total moment was tried too. So was the next higher, if the free guest and the empty sheet have that much, if moments were opposed, or if the gap for turning a spin was under 1.2 eV. Where a low-lying state had two or more unpaired electrons on separate atoms, one start with those opposed was tried as well. The values of HSE06+D3(BJ), rev-vdW-DF2, RPBE+D3(0) are single points at those structures, from r²SCAN+rVV10's lowest spin state and any of another total within 0.4 eV, and not their own minima or saddles. D3 is added by the library dftd3, with no three-body term. The periodic cell is neutral, with one guest, and the sheet free-standing, with no substrate or field. Spin is collinear, with no spin–orbit coupling. Energies are static, with no zero-point or thermal terms, except where they say so.", "search": "The learned potential PET-MAD-S 1.6 proposed the structures. It relaxed the gas from 36 random places and turns within the sheet, each at a fixed height and within 2.7 Å of the defect's middle, and from ten above it. From 2 of the lowest of those in which the gas and the sheet stayed whole, it pulled the gas out to both sides, which gave 2 whole ways through. r²SCAN+rVV10 followed the lowest from end to end, by our own optimiser: each image was relaxed across the path, with a spring to its proposed place, and the saddles of any highest humps were then converged with no spring. A saddle's order was tested only in the gas's own vibrations. Minima were relaxed in r²SCAN+rVV10 with every atom free and the cell fixed. No way was tried on which the gas comes out in pieces or changes atoms with the sheet, and reactions weren't searched for, so a lower route or minimum may exist.", "lab_check": "This kind missed four of its five marks against measurements, in r²SCAN+rVV10, one of them only for want of two rates. The barriers out of bilayer silica's cage for Ar, Kr and Xe are 1% under, 11% over and 22% over those that we infer from release temperatures on Ru (Zhong et al., Adv. Funct. Mater. 29, 1806583), so their rise from Ar to Xe is 57% too steep. Ten wells on graphene are 19% deeper in all than values scaled from graphite's, and neon's twice as deep. Three wells' heights are within 4%. Of twelve measured limits on rates through perfect sheets, ten are met, and for two we have no rate. We found no measured barrier for a known vacancy, boundary or hole, so those are unchecked.", "known_errors": "The search can miss a lower path or minimum. Eight random cases were searched again, harder and from another seed: seven gave the same within 2 meV, and one a top 16% higher. In cells 1.8 times as large, three cases on graphene and h-BN had tops and wells within 7%. The other functionals are at the main one's lattice constant, so part of their spread is strain. In graphene and h-BN, RPBE gains about 0.8 eV for each Å by which the sheet's bonds lengthen in all, which can be most of a low barrier, and rev-vdW-DF2 a third of that. On the chalcogenides that turns the relaxations' noise into up to 0.01 eV, or all of helium's well. ", "definitions": "Energies count from the free, relaxed gas and the empty sheet, unless they say otherwise. The path runs from above the sheet to below it. A height is that of the gas's centre of mass over the sheet's middle plane, as that lies about the opening. A well is a minimum in which the gas is whole, and none of its atoms lies within 1.2 times their covalent radii's sum of one of the sheet's. A minimum that fails that test counts as bonded, but for a noble gas's. The energy that is simply called the well's is that of the lowest before the path's first hump, or where the faces are alike, of any deeper one after its last, whose mirror image would come first. One within the opening is any between the first and last humps, and can lie outside the sheet. The contacts are the shortest, and the tightest for the atoms' covalent radii, and needn't be whole shells. An element's widening is the mean move, away from the gas and within the sheet's plane, of its atom that is nearest to the gas and any up to 0.3 Å further.", "empty_sheet": {"cell": "B33O6N29", "lattice_constant_A": 2.498, "faces_are_alike": true, "widest_straight_channel_radius_to_the_nuclei_A": 2.55, "buckling_A": 0.01, "cell_moment_muB": 0, "gap_between_the_cells_levels_at_Γ_eV": {"r²SCAN+rVV10": 5.37, "HSE06+D3(BJ)": 5.85}, "about": "It was relaxed from the lowest form that an earlier search, in our DFT code, had found from starts near the plain cut. One whose atoms have hopped to other sites could be lower.", "largest_move_as_the_opening_relaxed_A": 0.1}, "free_gas": {"moment_muB": 0}, "energies": {"top_over_the_free_gas_eV": {"r²SCAN+rVV10": 1.28, "HSE06+D3(BJ)": 1.39, "rev-vdW-DF2": 1.36, "RPBE+D3(0)": 1.63}, "well_over_the_free_gas_eV": {"r²SCAN+rVV10": -0.132, "HSE06+D3(BJ)": -0.109, "rev-vdW-DF2": -0.111, "RPBE+D3(0)": -0.09}, "top_over_the_well_eV": {"r²SCAN+rVV10": 1.41, "HSE06+D3(BJ)": 1.5, "rev-vdW-DF2": 1.48, "RPBE+D3(0)": 1.72}}, "agreement": {"top_over_the_free_gas": "The 4 functionals span 0.35 eV (27% of r²SCAN+rVV10's value), and agree on the sign.", "well_over_the_free_gas": "The 4 functionals span 0.042 eV (32% of r²SCAN+rVV10's value), and agree on the sign."}, "the_gas's_vibrations_per_cm": {"about": "Harmonic, with the sheet held still, and negative where imaginary. Those under about 100 are within the noise.", "at_the_top": [236, 246], "along_the_path": -90}, "what_zero_point_energy_would_add_to_the_top_eV": 0.03, "rates": {"about": "Passages a second through one opening, from the gas at 1 bar, by harmonic transition-state theory with no tunnelling: the prefactor times exp(−top/kT). The prefactor has the ideal gas's free energy, and its vibrations and zero-point energy, free and at the top, with the sheet held still and soft or imaginary modes taken as at least 50 cm⁻¹. It counts one saddle, however many alike there are, and assumes that the opening is empty, so it's rough, by a factor of ten or more. A method whose rate would exceed that at which the gas arrives at the channel is left out.", "at_25_C": {"the_gas's_entropy_J_per_mol_K": 155, "log10_of_arrivals_per_s": 8.7, "log10_of_the_prefactor_per_s": 5.6, "log10_of_the_rate_per_s": {"r²SCAN+rVV10": -16.0, "HSE06+D3(BJ)": -17.9, "rev-vdW-DF2": -17.4, "RPBE+D3(0)": -21.9}, "spread_in_decades": 5.9}, "at_400_C": {"the_gas's_entropy_J_per_mol_K": 172, "log10_of_arrivals_per_s": 8.5, "log10_of_the_prefactor_per_s": 5.8, "log10_of_the_rate_per_s": {"r²SCAN+rVV10": -3.8, "HSE06+D3(BJ)": -4.6, "rev-vdW-DF2": -4.4, "RPBE+D3(0)": -6.4}, "spread_in_decades": 2.6}}, "well_before_the_top": {"height_A": 2.33, "from_the_axis_A": 0.01, "closest_contacts_A": ["Ar to O 3.45", "Ar to O 3.45", "Ar to O 3.46", "Ar to O 3.46", "Ar to O 3.47", "Ar to O 3.47"], "bader_charge_e": 0.0, "largest_move_of_a_sheet_atom_A": 0.03, "cell_moment_muB": 0, "gap_between_the_cells_levels_at_Γ_eV": {"r²SCAN+rVV10": 5.37, "HSE06+D3(BJ)": 5.84}}, "top_of_the_path": {"height_A": 0.05, "from_the_axis_A": 0.02, "closest_contacts_A": ["Ar to O 2.63", "Ar to O 2.63", "Ar to O 2.66", "Ar to O 2.66", "Ar to O 2.66", "Ar to O 2.66"], "bader_charge_e": 0.0, "widening_A": {"O": 0.06}, "largest_move_of_a_sheet_atom_A": 0.51, "cell_moment_muB": 0, "gap_between_the_cells_levels_at_Γ_eV": {"r²SCAN+rVV10": 5.37, "HSE06+D3(BJ)": 5.86}, "energy_of_deforming_the_sheet_alone_eV": 0.3}, "path": {"about": "In r²SCAN+rVV10 on the quicker settings, with the smearing's entropy. Here energies count from the first image, in which the gas is already near the sheet, at about -0.09 eV from the free gas. The images include the saddles that were climbed. The others are only roughly relaxed, on springs, and can lie a few per cent over those. Of two humps that mirror each other only one was climbed.", "images_height_A": [3.0, 2.49, 1.97, 1.48, 0.99, 0.48, 0.05, -0.49, -1.0, -1.5, -1.99, -2.49, -3.0], "images_eV": [0.0, -0.03, -0.01, 0.16, 0.55, 1.1, 1.36, 1.07, 0.55, 0.15, -0.02, -0.03, 0.0], "saddles": [{"height_A": 0.05, "eV": 1.36}]}, "structures": {"about": "Cartesian positions in Å, from r²SCAN+rVV10, of the guest and then of 24 of the sheet's atoms about its way.", "cell": [[14.99, 0.0, 0.0], [-7.495, 12.982, 0.0], [0.0, 0.0, 14.0]], "empty": ["B -2.44 2.88 0.00", "O -1.20 2.25 0.00", "B 1.27 -3.55 0.00", "N 2.50 -4.32 0.00", "O 1.35 -2.17 0.00", "O 2.55 -0.08 0.00", "B 0.00 2.92 0.00", "O 1.20 2.25 0.00", "N 0.00 4.36 0.00", "B 2.53 -1.46 0.00", "N 3.77 -2.18 0.00", "B 3.71 0.67 0.00", "N 4.99 -0.01 0.00", "B 2.44 2.88 0.00", "N 3.69 2.13 0.00", "N 2.49 4.33 0.00", "N -3.77 -2.18 0.00", "B -3.71 0.67 0.00", "O -2.55 -0.08 0.00", "N -3.69 2.13 0.00", "B -1.27 -3.55 0.00", "N 0.00 -4.26 0.00", "B -2.53 -1.46 0.00", "O -1.35 -2.17 0.00"], "well_before_the_top": ["Ar 0.01 0.00 2.31", "B -2.44 2.88 -0.01", "O -1.20 2.25 -0.02", "B 1.27 -3.55 -0.01", "N 2.50 -4.32 0.00", "O 1.35 -2.17 -0.02", "O 2.55 -0.09 -0.02", "B 0.00 2.92 -0.01", "O 1.20 2.25 -0.02", "N 0.00 4.36 0.00", "B 2.53 -1.46 -0.01", "N 3.77 -2.18 0.01", "B 3.71 0.67 -0.01", "N 4.99 -0.01 0.00", "B 2.44 2.88 -0.01", "N 3.68 2.13 -0.02", "N 2.49 4.33 0.00", "N -3.77 -2.18 0.01", "B -3.71 0.67 -0.01", "O -2.55 -0.09 -0.02", "N -3.68 2.13 -0.01", "B -1.27 -3.55 -0.01", "N 0.00 -4.25 -0.01", "B -2.53 -1.46 -0.01", "O -1.35 -2.17 -0.02"], "top_of_the_path": ["Ar 0.02 -0.01 0.12", "B -2.44 2.90 0.35", "O -1.20 2.33 0.50", "B 1.28 -3.57 -0.23", "N 2.51 -4.33 -0.15", "O 1.39 -2.21 -0.47", "O 2.61 -0.10 -0.46", "B 0.01 2.97 0.33", "O 1.23 2.32 0.35", "N 0.00 4.38 0.11", "B 2.56 -1.48 -0.39", "N 3.79 -2.19 -0.23", "B 3.73 0.67 -0.22", "N 5.00 -0.01 -0.14", "B 2.45 2.90 0.08", "N 3.68 2.13 -0.07", "N 2.50 4.34 -0.02", "N -3.79 -2.19 0.07", "B -3.74 0.67 0.32", "O -2.61 -0.12 0.46", "N -3.69 2.13 0.32", "B -1.28 -3.57 0.04", "N 0.00 -4.25 -0.09", "B -2.56 -1.49 0.28", "O -1.39 -2.22 0.29"]}, "run_times": ["r²SCAN+rVV10 relaxations of the perfect sheet's unit in VASP, at eight lattice constants (2 atoms): 412 s on 8 vCPUs (AMD EPYC).", "r²SCAN+rVV10 relaxation in VASP, with any trials of other spin states, 5 runs (68 to 69 atoms): 237 to 689 s each on 16 vCPUs (AMD EPYC, Intel Xeon).", "a search for resting places and paths, by the learned potential PET-MAD-S 1.6 (69 atoms): 149 s on 8 vCPUs (Intel Xeon).", "r²SCAN+rVV10 relaxation of one image across its path, in VASP, 13 runs (69 atoms): 141 to 324 s each on 16 vCPUs (AMD EPYC, Intel Xeon).", "r²SCAN+rVV10 search for a saddle in VASP, with the guest's vibrations and any trials of other spin states there (69 atoms): 509 s on 16 vCPUs (AMD EPYC).", "single points in VASP, with any trials of other spin states, by r²SCAN+rVV10, rev-vdW-DF2, RPBE+D3(0), 3 runs (68 to 69 atoms): 568 to 681 s each on 16 vCPUs (AMD EPYC).", "single points in VASP, with any trials of other spin states, by r²SCAN+rVV10, HSE06+D3(BJ), 3 runs (68 to 69 atoms): 274 to 384 s each on 32 vCPUs (AMD EPYC, Intel Xeon).", "single points in VASP, with any trials of other spin states, by r²SCAN+rVV10 (68 atoms): 426 s on 16 vCPUs (AMD EPYC).", "single points in VASP, with any trials of other spin states, by r²SCAN+rVV10, rev-vdW-DF2, RPBE+D3(0) (1 atoms): 133 s on 8 vCPUs (Intel Xeon).", "single points in VASP, with any trials of other spin states, by r²SCAN+rVV10, HSE06+D3(BJ) (1 atoms): 125 s on 8 vCPUs (AMD EPYC).", "single points in VASP, with any trials of other spin states, by r²SCAN+rVV10 (1 atoms): 88 s on 8 vCPUs (AMD EPYC)."]}